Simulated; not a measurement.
{"formula": "FePd9Cu2", "space_group": "P4/mmm", "property": "relaxed structure and formation energy", "method": {"name": "r²SCAN", "program": "dft", "known_error": "On magnetic metals in our tests, it missed measured formation enthalpies by 0.08 eV per atom and volumes by 2% on average. Its competing phases and elements may have used any of our builds. Put on one zero, their energies agreed within 0.13 meV per atom in nine of ten, but about one magnetic run in fifty ended in another state."}, "notes": ["A learned potential took the relaxation's first steps, and DFT finished it. No distortion of lower symmetry was looked for, except any that an order of spins or orbitals brings, so the crystal may be unstable against one.", "The hull is built from a list of measured and predicted phases of these elements, in the same method. Most of those were relaxed by a learned potential and then loosely by DFT, which in a few left the potential's cell as it was.", "In our tests the cohesive energies of 22 transition metals missed by 0.4 eV per atom on average, and a compound carries its elements' errors in proportion.", "The states at the Fermi level are averaged over about 0.1 eV.", "A label such as Pd1 counts that element's sites, in the structure's order.", "The formation energy is relative to ferromagnetic bcc Fe, fcc Pd (ferromagnetic in r²SCAN, unlike the real metal; the moments lower that metal by about 10 meV per Pd atom) and fcc Cu.", "Our list of phases has no other structure of this formula, so none was compared.", "r²SCAN puts the magnetic metals Cr, Fe and Co too low in energy beside many of their compounds, so one that has been made can seem unstable, most of all where that element is among its competing phases. In our tests, the formation energies of CoSb, Co₂P, Zr₂Co, HfCo₂, FeGe, FeSi and Cr₃Si lay about 0.1 to 0.2 eV per atom above measured ones, but those of Pt's alloys with Cr or Fe (CrPt₃, FePt, FePt₃ and Fe₃Pt) lay about as far below.", "r²SCAN can give a metal moments that are too large, or that the real one lacks, and can choose the wrong order."], "caution": "Some of these results are doubtful; see the notes after them.", "values": {"formation_energy_eV_per_atom": -0.091, "energy_above_hull_meV_per_atom": 25, "cohesive_energy_eV_per_atom": 4.2, "band_gap_eV": 0.0, "states_at_fermi_level_per_eV_per_atom": 0.91, "unenhanced_sommerfeld_coefficient_mJ_per_K2_per_mol_of_atoms": 2.14, "density_g_per_cm3": 11.09, "volume_Å3_per_atom": 14.23, "magnetic_order": "antiferromagnetic", "kind_of_order_is_decided_in_this_method": false, "net_moment_μB_per_formula_unit": 0.0, "dimensions_of_bonding": 3, "is_polar": false, "nearest_neighbours_Å": {"Fe–Pd": 2.71, "Pd–Cu": 2.71, "Pd–Pd": 2.71}, "neighbours": {"Fe": "12 Pd (8 at 2.71 and 4 at 2.73 Å) [cuboctahedron]", "Pd1": "8 Pd at 2.71 Å and 4 Fe at 2.73 Å [cuboctahedron]", "Pd2": "4 Cu at 2.71 Å and 8 Pd (4 at 2.72 and 4 at 2.73 Å) [cuboctahedron]", "Pd3": "8 Pd at 2.72 Å and 4 Cu at 2.73 Å [cuboctahedron]", "Pd4": "2 Fe at 2.71 Å, 8 Pd (2 at 2.71, 2 at 2.72 and 4 at 2.73 Å) and 2 Cu at 2.73 Å [cuboctahedron]", "Cu": "12 Pd (4 at 2.71 and 8 at 2.73 Å) [cuboctahedron]"}, "shortest_distances_of_other_pairs_Å": {"Cu–Cu": 3.8, "Fe–Cu": 3.84, "Fe–Fe": 3.86}, "lowest_mixture_of_other_formulas": [{"formula": "FePd8", "space_group": "I4/mmm", "share_of_atoms": 0.562, "formation_energy_eV_per_atom": -0.104, "structure_is_from": "OQMD"}, {"formula": "PdCu", "space_group": "Pm-3m", "share_of_atoms": 0.25, "formation_energy_eV_per_atom": -0.124, "structure_is_from": "the Materials Project"}, {"formula": "FePd6Cu2", "space_group": "Fmmm", "share_of_atoms": 0.188, "formation_energy_eV_per_atom": -0.145, "structure_is_by_analogy": true}], "energy_above_that_mixture_meV_per_atom": 25}, "structure": {"cell": {"a": 3.859, "c": 11.472}, "sites": [["Fe", "1a", 0, 0, 0], ["Pd", "1c", 0.5, 0.5, 0], ["Pd", "2e", 0, 0.5, 0.5], ["Pd", "2h", 0.5, 0.5, 0.3328], ["Pd", "4i", 0, 0.5, 0.1656], ["Cu", "2g", 0, 0, 0.3345]], "relaxed_in": "r²SCAN", "before_relaxation": {"source": "a calculated one from the Alexandria database", "space_group": "P4/mmm", "cell": {"a": 3.898, "c": 11.625}, "sites": [["Fe", "1a", 0, 0, 0], ["Pd", "1c", 0.5, 0.5, 0], ["Pd", "2e", 0, 0.5, 0.5], ["Pd", "2h", 0.5, 0.5, 0.3326], ["Pd", "4i", 0, 0.5, 0.1651], ["Cu", "2g", 0, 0, 0.3342]]}}, "notes_on_the_results": {"notes": ["The magnetic order is undecided, since the lowest states are too close to rank with confidence."]}, "run_times": {"relaxation_and_ground_state": ["The learned potential PET-OMat, first guess at the structure, which DFT may not use (12 atoms): 12 s on 4 vCPUs (AMD EPYC).", "r²SCAN single point, 4 runs (12 atoms): from 16 s (50 k-points, spin-polarised) to 29 s (256 k-points, spin-polarised, light settings) on 4 vCPUs (AMD EPYC), summing to 89 s.", "r²SCAN single point, 8 runs (spin-polarised): from 11 s (24 atoms, 128 k-points, light settings) to 67 s (24 atoms, 324 k-points) on 16 vCPUs (AMD EPYC), summing to 3.5 min.", "r²SCAN relaxation, 2 runs (12 atoms, spin-polarised): 22 s (256 k-points, 5 steps) and 26 s (648 k-points, 4 steps) on 16 vCPUs (AMD EPYC).", "r²SCAN single point (24 atoms, 324 k-points, spin-polarised): 7.2 min on 16 vCPUs (AMD EPYC).", "r²SCAN single point with band energies (24 atoms, 324 k-points, bands at 77 k-points, spin-polarised): 84 s on 16 vCPUs (AMD EPYC).", "Together these used 3.5 vCPU-hours."]}}